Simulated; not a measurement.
{"defect": "a dangling bond on Si, backed by three Si", "passivant": "O", "place": "0.6 Å into the Si from interface 2, the lower (001) face of Si under HfSiO₄", "stack": "HfSiO₄ on Si(001)", "series": ["one dangling bond's passivants (at H126, a dangling bond on Si, backed by three Si) in a stack of HfSiO₄ on Si(001), by the passivant", "O on the dangling bonds in a stack of HfSiO₄ on Si(001)"], "model": "The clean cell has 234 atoms and is 10.9 × 10.9 Å in the plane. It repeats 17 Å of Si and 16 Å of amorphous HfSiO₄, with no vacuum. The cell is a periodic stack of 17 Å of Si(001), at its own r²SCAN lattice in the plane, and 16 Å of amorphous HfSiO₄, of about 5.5 g/cm³. The channel's two faces have 24 Si–O and 4 Si–H bonds, and 2 Si–Si between their own atoms. The film has just enough oxygen to close every shell. The learned potentials NEP89 and PET-MAD melted the film and cooled it over about 160 ps, with restraints that kept the faces' chosen bonds, the layers and a small dipole, and kept it from crystallising. It was chosen from several such quenches for a clean gap and a weak field in the channel, in r²SCAN. r²SCAN made and undid 24 defects in it, to let it settle, and relaxed its atoms and its period. A real interface has many local structures, and this is only one model.", "method": "Plane-wave PAW DFT in our DFT code, with waves that fade out about a cutoff of 510 eV and end at 561, the one k-point (¼, ¼, ¼) and 0.01 eV of Gaussian smearing. The meta-GGA r²SCAN and the screened hybrid HSE06 each relaxed all the atoms, at a fixed lattice. The learned potential PET-MAD, which knows no charge, relaxed 11 starts of the bare defect and 40 with the passivant, and proposed their forms. Rough neutral single points, and then the relaxed states' orbitals, suggested which charges could be stable with the Fermi level between about -1.6 and 2.6 eV on HSE06's scale below. No charge past ±4 was tried, nor past ±2 in a cell that differs from the clean one only by an O atom or an added H. r²SCAN relaxed the likeliest forms, and any that were built by rule, with the charge +1, 0 or −1 when bare and +1, 0 or −1 with the passivant. In each charge that the passivated one held, it also relaxed any new form among the lowest two that another learned potential found from those forms and 32 or more distortions. For the passivated defect that search had two rounds, whose starts and forms are counted together, repeats included. The second had more and other distortions, and handed up to twice as many forms to r²SCAN. HSE06 relaxed the lowest of them, and further starts. Each charge's lowest state was then solved again with a free spin and a search for lower electronic states. A charge counts only if it stays at the defect, and its periodic images are removed by this study's own solution of Komsa and Pasquarello's model for layered dielectrics. The single points are only of the charges that HSE06 holds. So small a cell can't show a shallow level. A layer's band edges are calculated apart, in the same functional on a k-mesh, and lined up by the potential at its inner atoms. They are the bulk material's, and lack a thin layer's confinement, though a monolayer's are those of the lone sheet. A crystal's have r²SCAN's shift from spin–orbit coupling, which nothing else has, and a glass's lie in the tails of its bands. No energy has vibrations or temperature.", "known_errors": "Against 10 measured activation energies of H₂'s reaction with dangling bonds and of the H's loss, with zero-point terms, HSE06 was 0.35 eV off on average (16% of their size). That missed our marks, but beat predicting no change between like cases. The others' mean misses were: HISS 0.36 eV (17%), r²SCAN 0.39 eV (18%). At the Si and Ge of a channel, its barriers counted from H₂ in the gas were on average 0.33 eV too low (21%), and its energies to free an H atom 0.48 eV too high (18%). Some of the measured barriers count from H₂ dissolved in the oxide, which could move that first error by 0.1 eV (6%) either way. Those are all in Si, SiGe, SiC or SiO₂, and no other material's, passivant's or step's energy was checked. r²SCAN's anharmonic X–H stretches were on average 2.6% from 12 measured ones, some of them on free surfaces. That failed our check, as it did no better between like cases than predicting no change. Against 10 measured levels of dangling bonds at Si and SiC under SiO₂, HSE06 was 0.58 eV off on average (28% of the gap). That failed our check, as it did no better between like cases than predicting no change. On Si its +1/0 levels were on average 0.31 eV too low (28%), and its 0/−1 levels 0.13 eV too high (12%). On SiC those of a C adatom over a second-layer C, which may not be the measured centre, were 2.01 eV too high (62%). Against 46 measured levels of main-group defects in bulk crystals, placed in the middle of such stacks' channels, HSE06 gave a value for 43, and was 0.13 eV off on average (7% of the gap). That missed our marks, but beat predicting no change between like cases. Against 24 measured levels of transition metals placed likewise, HSE06 was 0.18 eV off on average (13% of the gap). That passed our check. Against 9 measured levels in insulators, which are less surely assigned, HSE06 gave a value for 7, and was 0.54 eV off on average (8% of the insulator's calculated gap), mostly too low. That missed our marks, but beat predicting no change between like cases. Against 36 measured valence offsets at insulators, HSE06 was 0.73 eV off on average (36% of their size), mostly too low. That missed our marks, but beat predicting no change between like cases. HSE06's isotropic hyperfine couplings were a median of 22% from 9 measured ones. That missed our marks, but beat predicting no change between like cases. A 4×4 k-mesh moved r²SCAN's formation energies of seven defects by up to 0.03 eV (about 1%) in a stack on Si that is 12 Å wide, and a Si vacancy's by 0.18 eV (about 5%) in one of 11 Å. The search for forms had one round unless the method says two, and it can miss a lower one, above all in a glass. After one round, a harder search put some charge over 0.1 eV lower in r²SCAN in 18 of 70 random defects, by 0.55 eV on average (19% of those formation energies) and up to 1.3. After two, a third round did so in 8 of 50 others, by 0.47 eV on average (23% of those formation energies) and up to 1.0. A state with fewer than two unpaired electrons had our DFT code's light search for lower electronic states, and its standard one lowered none of 180 such states. In 139 defects, VASP's r²SCAN levels on the same structures differed by 0.02 eV on average (0.8% of the first layer's HSE06 gap). In 73 cases drawn at random, a wider search from another seed found a passivated form over 0.1 eV lower in r²SCAN for 21, by up to 3.44 eV (74% of its binding energy). In 69 cases, VASP's r²SCAN binding energy on the same structures differed by 0.03 eV on average (0.5%).", "notes": ["The stack was built round an H atom at this site, so a larger passivant may have less room than one that was there as the insulator grew.", "In each charge the search preferred forms in which the passivant stays as a cap on that atom. One with other bonds can be lower.", "In HSE06 the passivant isn't only a cap, as it also bonds to other atoms: in charge +1, Si3; in charge −1, Si140. Such a charge's energies aren't those of one bond.", "Where a charge has rebonded, that goes into its binding and reaction energies too.", "With the passivant: In HSE06's charge +1 and 0 every held start rebonded, so that the defect left the site at which it was made, or spread into the glass. A level to a charge that stayed includes that rearrangement, which needn't be undone when the carrier returns.", "With the passivant: In HSE06 these atoms have left their sites in the clean stack, by up to 1.5 Å: in charge −1, Si140. The energies and levels of such a charge include that rearrangement.", "With the passivant: In HSE06's charge +1 the defect's rebonding has left Si5 short of a bond, about 4 Å away and 0.5 Å into the Si from interface 2, the lower (001) face of Si under HfSiO₄. A carrier on such an atom counts as staying at the defect, but the place given and the model of the images don't follow it there. ", "With the passivant: The defect may have further levels in its own layer's wider gap, since a charge whose orbital lies in the bands of Si can't be kept on it here.", "With the passivant: At a level outside the gap of Si, one of the two charges would in time give its carrier to those bands. It stays at the defect here, since this thin cell's gap is wider or its own atoms hold it."], "conventions": "Edges, levels and orbitals count from each functional's own valence edge of Si, where that layer comes nearest to the bare defect. A built-in field makes that edge vary with depth, which moves any energy that changes the charge. A binding energy is what it takes to remove the passivant, and a reaction energy is negative where passivation gives energy off. An energy at an edge or at mid-gap has the Fermi level there in Si, and each defect in its lowest held charge. Atoms keep their numbers in the clean stack, added ones follow those, and z runs across the layers. Each near atom is at its periodic image nearest the defect, so a bond may cross the cell's edge. An IAO charge is an atom's charge in our DFT code's intrinsic atomic orbitals.", "band_edges_eV": {"HSE06": {"Si": {"valence": 0.0, "conduction": 1.13}, "amorphous HfSiO₄": {"valence": -3.33, "conduction": 2.57}}, "HISS": {"Si": {"valence": 0.0, "conduction": 1.41}, "amorphous HfSiO₄": {"valence": -3.78, "conduction": 2.96}}, "TASK": {"Si": {"valence": 0.0, "conduction": 1.0}, "amorphous HfSiO₄": {"valence": -3.08, "conduction": 2.63}}, "r²SCAN": {"Si": {"valence": 0.0, "conduction": 0.76}, "amorphous HfSiO₄": {"valence": -2.79, "conduction": 1.96}}, "G₀W₀ from HSE06, in the bulk crystal, on HSE06's scale, with no like correction to the defect's levels": {"known_error": "G₀W₀'s edges aren't shown to be better than the hybrids'. It has no vertex terms or vibrations, its gap of Si is 1.41 eV, or 26% over the 1.12 measured at room temperature, and a start from r²SCAN made seven crystals' gaps 6 to 15% narrower.", "Si": {"conduction": 0.86}}}, "binding_energy_eV": {"against a free O atom": {"with both in charge +1": {"HSE06": 4.79, "HISS": 4.77}, "with both in charge 0": {"HSE06": 4.54, "HISS": 4.38, "r²SCAN": 4.93}, "with both in charge −1": {"HSE06": 5.77, "HISS": 5.86, "r²SCAN": 6.08}, "at the valence edge": {"HSE06": 4.83, "HISS": 4.77, "r²SCAN": 5.48}, "at mid-gap": {"HSE06": 5.48, "HISS": 5.36, "r²SCAN": 5.86}, "at the conduction edge": {"HSE06": 5.77, "HISS": 5.86, "r²SCAN": 6.08}}}, "reaction_energy_at_mid-gap_eV": {"exchanging atoms with O₂ molecules": {"HSE06": -2.76, "HISS": -2.82, "r²SCAN": -3.04}}, "effect on the gap of Si": {"bare, it has a deep level in the gap; with the passivant, it has the charge −1 across the gap, as a fixed charge or an ionised acceptor": ["HSE06", "TASK", "r²SCAN"], "bare, it has a deep level in the gap; with the passivant, it has a deep level in the gap, with a charge that has rebonded": ["HISS"]}, "lowest_held_charges_as_the_Fermi_level_rises_through_that_gap": {"bare": {"HSE06": ["+1", "0", "−1"], "HISS": ["+1", "0", "−1"], "TASK": ["0", "−1"], "r²SCAN": ["0", "−1"]}, "passivated": {"HSE06": ["−1"], "HISS": ["+1", "−1"], "TASK": ["−1"], "r²SCAN": ["−1"]}}, "charge_transition_levels_eV": {"bare": {"+1/0": {"HSE06": 0.09, "HISS": 0.2, "TASK": -0.28, "r²SCAN": -0.18}, "0/−1": {"HSE06": 0.85, "HISS": 1.21, "TASK": 0.57, "r²SCAN": 0.6}}, "passivated": {"+1/0, which are never the lowest together in HSE06": {"HSE06": 0.34, "HISS": 0.59, "TASK": -0.29}, "+1/−1": {"HSE06": -0.02, "HISS": 0.16}, "0/−1, which are never the lowest together in HSE06": {"HSE06": -0.37}}}, "agreement_of_the_functionals": {"spread_of_the_binding_energy_at_mid-gap": "0.50 eV, or 9% of HSE06's binding energy", "all_give_the_reaction_with_the_elements_one_sign": true}, "bare_at_mid-gap_in_HSE06": [{"charge": "0", "net_spin_moment_mu_B": 1, "atoms": [{"atom": "Si8", "bonds_angstrom": {"Si15": 2.327, "Si16": 2.334, "Si5": 2.396}, "bond_angles_degrees": [105.0, 111.9, 112.3], "iao_charge": -0.04, "iao_charge_in_the_clean_stack": 0.07}], "largest_move_of_a_host_atom_angstrom": {"within 5 Å": 0.07, "beyond": 0.01}, "hirshfeld_spins": {"Si8": 0.58}, "hyperfine_couplings_MHz": [{"atom": "Si8", "isotope": "Si-29", "isotropic": -302.1, "principal_values": [-438.1, -234.6, -233.5]}, {"atom": "Si22", "isotope": "Si-29", "isotropic": -40.5, "principal_values": [-47.0, -38.2, -36.5]}, {"atom": "Si23", "isotope": "Si-29", "isotropic": -37.9, "principal_values": [-44.1, -35.5, -34.1]}, {"atom": "Si5", "isotope": "Si-29", "isotropic": -9.9, "principal_values": [-17.4, -7.0, -5.4]}], "localised_orbitals": [{"eV": -0.24, "spin": "up", "filling": 1.0, "share_on_the_near_atoms": 0.69, "largest_shares": {"Si8": 0.35, "Si16": 0.06}}, {"eV": 1.22, "spin": "down", "filling": 0.0, "share_on_the_near_atoms": 0.66, "largest_shares": {"Si8": 0.35}}], "included_correction_for_periodic_images_eV": 0.0}], "passivated_in_HSE06": [{"charge": "+1", "net_spin_moment_mu_B": 0, "atoms": [{"atom": "O235", "bonds_angstrom": {"Si8": 1.573, "Si3": 1.865}, "bond_angles_degrees": [147.1], "iao_charge": -0.83}, {"atom": "Si8", "bonds_angstrom": {"O235": 1.573, "Si16": 2.329, "Si15": 2.333}, "bond_angles_degrees": [116.8, 117.2, 119.8], "iao_charge": 0.87, "iao_charge_in_the_clean_stack": 0.07}, {"atom": "Si5", "bonds_angstrom": {"O123": 1.564, "Si12": 2.321, "Si13": 2.382}, "bond_angles_degrees": [112.8, 116.7, 130.1], "iao_charge": 0.89, "iao_charge_in_the_clean_stack": 0.64}], "new_bonds_angstrom": {"Si3–O235": 1.87, "Si8–O235": 1.57}, "broken_bonds_angstrom": {"Si5–Si8": 4.38}, "largest_move_of_a_host_atom_angstrom": {"within 5 Å": 1.41, "beyond": 0.47}, "localised_orbitals": [{"eV": 1.12, "spin": "both", "filling": 0.0, "share_on_the_near_atoms": 0.59, "largest_shares": {"Si8": 0.32, "Si5": 0.07, "O235": 0.05, "Si15": 0.05}}], "included_correction_for_periodic_images_eV": 0.01}, {"charge": "0", "net_spin_moment_mu_B": 1, "atoms": [{"atom": "O235", "bonds_angstrom": {"Si8": 1.554}, "iao_charge": -0.79}, {"atom": "Si8", "bonds_angstrom": {"O235": 1.554, "Si16": 2.361, "Si15": 2.369}, "bond_angles_degrees": [111.5, 115.0, 117.8], "iao_charge": 0.66, "iao_charge_in_the_clean_stack": 0.07}], "new_bonds_angstrom": {"Si8–O235": 1.55}, "largest_move_of_a_host_atom_angstrom": {"within 5 Å": 0.21, "beyond": 0.04}, "hirshfeld_spins": {"O235": 0.3, "Si5": 0.21, "Si8": 0.11, "Si15": 0.06}, "hyperfine_couplings_MHz": [{"atom": "Si5", "isotope": "Si-29", "isotropic": -73.7, "principal_values": [-130.6, -46.0, -44.4]}, {"atom": "O235", "isotope": "O-17", "isotropic": -18.8, "principal_values": [-120.4, 31.0, 33.0]}, {"atom": "Si8", "isotope": "Si-29", "isotropic": 69.1, "principal_values": [59.4, 72.7, 75.1]}, {"atom": "Si15", "isotope": "Si-29", "isotropic": -18.8, "principal_values": [-36.3, -10.7, -9.5]}], "localised_orbitals": [{"eV": 0.26, "spin": "down", "filling": 0.0, "share_on_the_near_atoms": 0.74, "largest_shares": {"O235": 0.23, "Si5": 0.2, "Si8": 0.12, "Si15": 0.06}}], "included_correction_for_periodic_images_eV": -0.01}, {"charge": "−1", "net_spin_moment_mu_B": 0, "atoms": [{"atom": "O235", "bonds_angstrom": {"Si8": 1.633, "Si140": 1.642}, "bond_angles_degrees": [151.9], "iao_charge": -0.9}, {"atom": "Si8", "bonds_angstrom": {"O235": 1.633, "Si15": 2.356, "Si16": 2.391, "Si5": 2.431}, "bond_angles_degrees": [104.8, 106.9, 107.7, 109.1, 109.9, 117.7], "iao_charge": 0.57, "iao_charge_in_the_clean_stack": 0.07}, {"atom": "Si140", "bonds_angstrom": {"O188": 1.594, "O200": 1.62, "O159": 1.633, "O235": 1.642}, "bond_angles_degrees": [104.3, 105.1, 109.2, 110.7, 111.8, 115.8], "iao_charge": 1.79, "iao_charge_in_the_clean_stack": 1.77}, {"atom": "O157", "bonds_angstrom": {"Si141": 1.543}, "iao_charge": -1.02, "iao_charge_in_the_clean_stack": -0.93}, {"atom": "O200", "bonds_angstrom": {"Si140": 1.62, "Hf225": 1.934}, "bond_angles_degrees": [171.7], "iao_charge_in_the_clean_stack": -0.88}, {"atom": "Hf208", "bonds_angstrom": {"O194": 1.937, "O181": 2.004, "O189": 2.038, "O131": 2.083, "O130": 2.331}, "iao_charge": 1.71, "iao_charge_in_the_clean_stack": 1.68}], "new_bonds_angstrom": {"Si8–O235": 1.63, "Si140–O235": 1.64}, "broken_bonds_angstrom": {"Si140–O157": 3.21, "O200–Hf208": 3.73}, "largest_move_of_a_host_atom_angstrom": {"within 5 Å": 1.51, "beyond": 0.38}, "included_correction_for_periodic_images_eV": -0.05, "near_atoms_angstrom": {"Si8": [-0.49, 0.28, 0.65], "O235": [-0.18, -0.25, -0.86], "Si140": [-0.38, -2.45], "Si16": [1.33, 1.2, 1.9], "Si15": [-1.39, -1.47, 1.95], "Si5": [-2.25, 1.95, 0.56], "O159": [0.9, -3.19], "O188": [-1.33, 0.91, -2.96], "O200": [-1.59, -1.61, -2.66], "O123": [-2.79, 1.94, -0.95], "O234": [1.45, 2.05, -3.03], "Si1": [2.54, 2.91, 0.79], "Si7": [-3.05, -2.64, 0.7], "Si211": [1.97, 0.61, -3.54], "Si22": [0.02, 2.57, 3.33], "O121": [3.51, -2.22, -0.81], "O125": [-2.66, -3.32, -0.71], "O137": [3.37, 0.26, -2.7], "Si23": [-2.69, -0.17, 3.43], "Si13": [-1.34, 3.83, 1.83], "Hf225": [-2.77, -3.14, -2.64], "O130": [-1.1, -4.25, -3.11], "O157": [-0.94, -0.65, -5.63], "Si141": [-1.81, 0.62, -5.78], "O181": [1.19, -3.6, -4.8], "O131": [-2.68, -3.46, -5.09], "Hf208": [-0.69, -3.99, -5.39], "O194": [-0.87, 4.98, -5.3], "O189": [-0.75, -4.03, -7.43]}}], "higher_forms_with_the_passivant": {"charge −1": {"r²SCAN": [{"eV_higher": 0.4, "net_spin_moment_mu_B": 0, "new_bonds_angstrom": {"Si8–O235": 1.56}}]}}, "charges_tried_and_not_held_with_the_passivant": {"r²SCAN": {"+1": "a hole lay in the stack's own filled states, wholly or in part"}}, "run_times": ["r²SCAN relaxation in our DFT code, 10 runs (233 to 234 atoms): 97 to 539 s each on 16 vCPUs (AMD EPYC, Intel Xeon).", "search of the defect's forms with the learned potential PET-MAD, 3 runs (233 to 234 atoms): 192 to 281 s each on 16 vCPUs (AMD EPYC, Intel Xeon).", "r²SCAN single point with a search for lower states in our DFT code, 4 runs (233 to 234 atoms): 191 to 546 s each on 16 vCPUs (AMD EPYC, Intel Xeon).", "r²SCAN rough single points on the proposed forms in our DFT code, 3 runs (233 to 234 atoms): 81 to 93 s each on 16 vCPUs (AMD EPYC, AMD EPYC 9755).", "HSE06 relaxation in our DFT code (234 atoms): 419 s on 16 vCPUs (AMD EPYC).", "HSE06 single point with a search for lower states in our DFT code, 4 runs (233 to 234 atoms): 46 to 58 s each on one H200.", "HSE06 relaxation in our DFT code, 3 runs (233 atoms): 17 to 27 s each on one H200.", "HISS single point with a search for lower states in our DFT code, 3 runs (233 atoms): 854 to 1,445 s each on 32 vCPUs (AMD EPYC, Intel Xeon).", "HISS single point with a search for lower states in our DFT code, 4 runs (234 atoms): 66 to 94 s each on one H100.", "TASK single point with a search for lower states in our DFT code, 4 runs (233 to 234 atoms): 209 to 420 s each on 16 vCPUs (AMD EPYC, Intel Xeon).", "r²SCAN relaxation in our DFT code, 7 runs (234 atoms): 12 to 21 s each on one H100.", "relaxations with a learned potential, and not DFT, 4 runs (234 atoms): 6 to 12 s each on one shared H100.", "r²SCAN single point with a search for lower states in our DFT code, 3 runs (234 atoms): 15 to 16 s each on one H100.", "HSE06 relaxation in our DFT code, 5 runs (234 atoms): 19 to 68 s each on one H100.", "HSE06 single point with a search for lower states in our DFT code, 3 runs (234 atoms): 49 to 50 s each on one H100.", "TASK single point with a search for lower states in our DFT code, 3 runs (234 atoms): 15 to 24 s each on one H100."]}